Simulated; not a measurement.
{"formula": "LaCuSn2", "space_group": "Cmcm", "property": "plasma frequency and Fermi velocity", "method": {"name": "r²SCAN", "program": "The DFT code and BoltzTraP2 26.3.1", "known_error": "In our tests on 28 metals, its plasma frequencies missed the measured ones by 13% in the median and were mostly too high, most of all in the magnets Fe and FeSn, at 1.7 and 2.6 times the measured."}, "notes": ["BoltzTraP2 interpolated the bands from 3392 irreducible k-points. The sums over the Fermi surface are at 300 K, without spin–orbit coupling. The plasma frequency is Drude's, unscreened. All electrons are taken to have one mean free path λ, which isn't calculated. Correlations that make electrons heavier are left out."], "values": {"plasma_frequency_eV": 2.98, "rms_fermi_velocity_1e5_m_per_s": 5.62, "resistivity_times_mean_free_path_1e-16_ohm_m2": 35.0, "lowest_plasma_frequency_eV": 2.11, "highest_plasma_frequency_eV": 3.36, "resistivity_times_mean_free_path_along_best_axis_1e-16_ohm_m2": 29.3, "resistivity_times_mean_free_path_along_worst_axis_1e-16_ohm_m2": 53.8}, "structure": {"cell": {"a": 4.554, "b": 18.783, "c": 4.575}, "sites": [["La", "4c", 0, 0.1061, 0.25], ["Cu", "4c", 0, 0.3224, 0.25], ["Sn", "4c", 0, 0.4562, 0.25], ["Sn", "4c", 0, 0.7501, 0.25]], "relaxed_in": "r²SCAN", "starting_structure": "a calculated one from the Open Quantum Materials Database"}, "ground_state": {"method": "r²SCAN", "program": "dft", "energy_above_hull_meV_per_atom": 2, "magnetic_order": "none"}, "notes_on_the_results": {"notes": ["The plasma frequency is 3.36 eV along c, 3.29 along a and 2.11 along b, with a root mean square of 2.98. On their own k-mesh, these sums have 0.26 states per eV and atom at the Fermi level.", "The resistivity times λ is 29.3 × 10⁻¹⁶ Ω m² along c, 30.3 along a and 53.8 along b, with a harmonic mean of 35.0."]}, "run_times": {"this_property": ["r²SCAN single point with band energies (8 atoms, 280 k-points, bands at 79 k-points): 27 s on 4 vCPUs (AMD EPYC).", "r²SCAN single point with band energies, 9 runs (8 atoms, 280 k-points): from 13 s (bands at 192 k-points) to 48 s (bands at 1,696 k-points) on 16 vCPUs (AMD EPYC), summing to 3.8 min.", "BoltzTraP2, band interpolation and Boltzmann transport, 4 runs (8 atoms, 5 bands): from 4 s (79 irreducible k-points) to 10 s (1,283 irreducible k-points) on 4 vCPUs (AMD EPYC), summing to 26 s.", "BoltzTraP2, band interpolation and Boltzmann transport (8 atoms, 5 bands, 3,392 irreducible k-points): 35 s on 32 vCPUs (Intel Xeon).", "Together these used 82 vCPU-minutes."]}}